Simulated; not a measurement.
{"material": "amorphous Dy₀.₇Hf₀.₃O₁.₆₅ on monolayer MoS₂", "family": "amorphous insulators on monolayer channels", "design": {"channel": "MoS2", "host": "Dy", "guest": "Hf", "share": 0.3, "nitrogen": 0}, "what": "one periodic stack of amorphous Dy₀.₇Hf₀.₃O₁.₆₅ and monolayer MoS₂, with two interfaces", "formula": "Dy28Hf12Mo12H8O70S24", "method": "A stack is periodic, with one perfect trigonal prismatic sheet of 12 formula units between the two faces of a film of the insulator. The film was melted and quenched alone by the learned potential PET-MAD, with every mass set to 25 u, and four hydrogens on each face, which extra anions balance (two H₂O in an oxide). Restraints kept it within 21 Å, the anions apart, and each hydrogen on an anion near its face. That potential, with D3's dispersion, laid the sheet on the film and set the stack's height. Then r²SCAN+rVV10 relaxed its atoms for up to about eight steps at Γ, and r²SCAN at one other k-point lined up the sheet and the film's middle by the potentials at their atoms. The insulator's edges are medians over 6 cells of the glass alone, which PET-MAD quenched and r²SCAN relaxed. They are from PBE0 with 1/ε∞ of exact exchange, in one snapshot of PET-MAD's zero-point and 300 K vibrations. The sheet is cut from the 2H crystal, as r²SCAN+rVV10 relaxes that. Its edges are the free sheet's in HSE06, each moved as spin–orbit coupling moves r²SCAN's. The code is our DFT code, but for the crystal, the spin–orbit shifts and the glass's ε∞, which are VASP's.", "check_against_measurements": {"summary": "This method failed its check, against 20 barriers for holes by photoemission on MoS₂ and WS₂ of one or more layers. A change of insulator was 1.31 eV off (root mean square), where 0.5 was allowed and predicting no change gives 1.28. The values were 1.0 eV off, and the worst, one each of TiO₂ and ZnO, 2.5 eV. Three changes of channel on silica were 0.95 eV off, against 0.57. Six conduction edges by internal photoemission were from 0.4 eV too low to 1.4 eV too high. These figures are from before hydrogen was tethered to the anions in the melt. The channel's gap, which the barrier for electrons subtracts, is unchecked, as are the density, the permittivity and the bonds.", "properties": {}}, "known_limit": "Where our DFT code holds a lanthanide's 4f shell in the core, it uses pslibrary's PAW files with an added f projector. That projector was set by agreement with VASP, so a repeat in VASP isn't wholly independent.", "caveats": ["The barriers rest on the dipoles of the film's faces, which the potential and the assumed amount of hydrogen set, and the standard errors leave that out. The potential feels no long-range field, and nothing keeps a film unpolarised. So a stack's barriers are for the film's middle, between faces whose own can differ by 2 eV. An insulator that is grown on a sheet may meet it quite differently, and its screening of the sheet's gap isn't included.", "A stack has a gap if r²SCAN gives it over 0.3 eV at its one k-point. The others are averaged in, and the mean is unsound if they are the majority.", "The learned potential treated Dy as Y. DFT has Dy with its 4f shell in the core, so the edges leave out any 4f levels.", "By our own rule, a cell is partly crystallised if its cations' strongest Bragg peak is over half a perfect crystal's. Glassy ones have 0.15 to 0.4 of it, and some lie between.", "The hybrid's gaps of these glasses can miss those of real films by about 2 eV either way. Silica's is 9.9 eV against a measured 8.9 (Afanas'ev and Stesmans, 2000).", "The quick quench leaves defects in some films, such as molecules of water, or silicon with under four anions."], "this_stack": {"electron_barrier_ev": 3.293, "hole_barrier_ev": 0.489, "r2scan_gap_at_one_k_point_ev": 1.515}, "mean_of_all_stacks": {"electron_barrier_ev": 3.273, "hole_barrier_ev": 0.509, "percent_with_a_gap": 100.0}, "partly_crystallised": false, "strongest_bragg_peak_of_the_cations": 0.499, "closest_pair_across_without_hydrogen": {"atoms": "S–O", "angstrom": 2.77}, "hydrogens_on_no_anion": 0, "oxygens_with_two_or_more_hydrogens": 0, "quench_ps": 14.7, "structure_from_learned_potential": {"lattice_angstrom": [[11.0, 0.0, 0.0], [-5.5, 9.526, 0.0], [0.0, 0.0, 23.259]], "sites_fractional": [["Mo", 0.1586, 0.6619, 0.0688], ["S", 0.8258, 0.3281, 0.0025], ["S", 0.8264, 0.3308, 0.1365], ["Mo", 0.3264, 0.9971, 0.0686], ["S", 0.9924, 0.6617, 0.0014], ["S", 0.9918, 0.6611, 0.1344], ["Mo", 0.1583, 0.1633, 0.0694], ["S", 0.8244, 0.8301, 0.0033], ["S", 0.8303, 0.8318, 0.137], ["Mo", 0.3258, 0.4974, 0.0714], ["S", 0.989, 0.1618, 0.0043], ["S", 0.9933, 0.164, 0.137], ["Mo", 0.4944, 0.8321, 0.0723], ["S", 0.1605, 0.4955, 0.003], ["S", 0.1571, 0.4962, 0.137], ["Mo", 0.4931, 0.3298, 0.0693], ["S", 0.1597, 0.9972, 0.0016], ["S", 0.159, 0.9965, 0.1355], ["Mo", 0.661, 0.664, 0.0713], ["S", 0.3261, 0.333, 0.0036], ["S", 0.3259, 0.3286, 0.1366], ["Mo", 0.8249, 0.9964, 0.071], ["S", 0.4943, 0.6665, 0.007], ["S", 0.4934, 0.664, 0.1387], ["Mo", 0.66, 0.1627, 0.0701], ["S", 0.3292, 0.8292, 0.0033], ["S", 0.3229, 0.8308, 0.1365], ["Mo", 0.8259, 0.4952, 0.0685], ["S", 0.495, 0.1641, 0.0026], ["S", 0.4914, 0.1626, 0.1359], ["Mo", 0.9927, 0.8287, 0.0686], ["S", 0.6585, 0.4976, 0.0027], ["S", 0.6604, 0.4946, 0.1362], ["Mo", 0.9918, 0.3295, 0.0699], ["S", 0.6584, 0.9949, 0.0041], ["S", 0.6607, 0.999, 0.1388], ["O", 0.5314, 0.9922, 0.7226], ["O", 0.3761, 0.7401, 0.78], ["Dy", 0.9282, 0.5405, 0.6608], ["O", 0.4375, 0.2202, 0.3482], ["Dy", 0.1935, 0.7746, 0.2876], ["Dy", 0.6857, 0.3568, 0.558], ["Dy", 0.2437, 1.0, 0.8517], ["O", 0.9447, 0.9797, 0.2987], ["O", 0.9294, 0.1996, 0.3793], ["O", 0.8507, 0.9885, 0.7144], ["O", 0.6035, 0.3059, 0.2589], ["O", 0.0784, 0.5624, 0.3317], ["Dy", 0.8804, 0.7887, 0.7345], ["Hf", 0.9479, 0.1814, 0.6776], ["O", 0.8983, 0.1877, 0.4921], ["Dy", 0.6861, 0.9763, 0.5515], ["O", 0.6247, 0.2635, 0.7667], ["O", 0.6767, 0.409, 0.6496], ["O", 0.6278, 0.2434, 0.4755], ["Hf", 0.9206, 0.5262, 0.382], ["O", 0.4104, 0.24, 0.5453], ["Dy", 0.0471, 0.6288, 0.5151], ["O", 0.7332, 0.5624, 0.5315], ["O", 0.6472, 0.6632, 0.7054], ["O", 0.2003, 0.4994, 0.8403], ["O", 0.6685, 0.9869, 0.2999], ["O", 0.8642, 0.2965, 0.6995], ["Hf", 0.0243, 0.3274, 0.5562], ["Dy", 0.1978, 0.4302, 0.3177], ["Dy", 0.8637, 0.3957, 0.7807], ["O", 0.7048, 0.7981, 0.5205], ["Dy", 0.7347, 0.6856, 0.4511], ["O", 0.0032, 0.7431, 0.2455], ["O", 0.1194, 0.7006, 0.6119], ["O", 0.095, 0.8646, 0.7066], ["O", 0.9367, 0.9741, 0.4281], ["Hf", 0.2969, 0.2943, 0.5979], ["O", 0.3261, 0.0393, 0.7668], ["O", 0.4206, 0.5223, 0.3153], ["Dy", 0.5623, 0.1129, 0.3127], ["O", 0.7563, 0.3222, 0.3627], ["O", 0.377, 0.222, 0.882], ["O", 0.3584, 0.0194, 0.4521], ["Dy", 0.6718, 0.6654, 0.5981], ["O", 0.2075, 0.136, 0.4101], ["Dy", 0.116, 0.9034, 0.4385], ["O", 0.4626, 0.6105, 0.888], ["O", 0.3981, 0.8849, 0.3433], ["Dy", 0.915, 0.0805, 0.8119], ["Hf", 0.4046, 0.8614, 0.432], ["Hf", 0.0574, 0.1849, 0.441], ["O", 0.6393, 0.0208, 0.4169], ["Dy", 0.3496, 0.5126, 0.4673], ["O", 0.3902, 0.2791, 0.6722], ["O", 0.0312, 0.9619, 0.8004], ["O", 0.1324, 0.0881, 0.6313], ["O", 0.5915, 0.8213, 0.6196], ["Dy", 0.272, 0.8212, 0.7179], ["O", 0.6879, 0.6686, 0.2583], ["O", 0.0709, 0.5649, 0.7331], ["Hf", 0.0949, 0.8829, 0.6182], ["O", 0.6754, 0.9344, 0.8054], ["O", 0.3254, 0.0248, 0.2637], ["Hf", 0.8163, 0.9944, 0.3534], ["O", 0.1986, 0.7424, 0.444], ["O", 0.1862, 0.5302, 0.5286], ["Dy", 0.3102, 0.3872, 0.8636], ["O", 0.3192, 0.9748, 0.6387], ["O", 0.4205, 0.5087, 0.5763], ["Dy", 0.4404, 0.2497, 0.4443], ["Dy", 0.5772, 0.818, 0.7188], ["O", 0.1703, 0.2714, 0.5185], ["Dy", 0.2352, 0.5035, 0.747], ["O", 0.7109, 0.7838, 0.3635], ["O", 0.1959, 0.2432, 0.2882], ["Dy", 0.3894, 0.0215, 0.5481], ["O", 0.1339, 0.342, 0.6307], ["O", 0.3457, 0.6743, 0.6795], ["O", 0.879, 0.1394, 0.5977], ["O", 0.3098, 0.6597, 0.2606], ["Dy", 0.51, 0.749, 0.3226], ["O", 0.3839, 0.4177, 0.7769], ["O", 0.7972, 0.5935, 0.345], ["Dy", 0.1973, 0.1107, 0.7253], ["Dy", 0.341, 0.7245, 0.8671], ["O", 0.527, 0.4777, 0.4292], ["Dy", 0.5327, 0.1629, 0.676], ["O", 0.4474, 0.8609, 0.5225], ["O", 0.9354, 0.6826, 0.441], ["O", 0.1595, 0.7714, 0.8704], ["O", 0.915, 0.4286, 0.5758], ["O", 0.4427, 0.9755, 0.8625], ["O", 0.8893, 0.7413, 0.6356], ["O", 0.083, 0.2385, 0.7481], ["O", 0.1958, 0.3809, 0.4079], ["O", 0.8169, 0.5652, 0.7542], ["O", 0.8017, 0.2055, 0.8301], ["Dy", 0.3578, 0.6773, 0.5911], ["O", 0.0993, 0.1815, 0.8773], ["Dy", 0.5797, 0.4476, 0.7322], ["O", 0.4335, 0.6974, 0.4143], ["Hf", 0.8882, 0.7759, 0.2969], ["O", 0.9297, 0.4355, 0.4551], ["Hf", 0.5964, 0.0675, 0.8052], ["Dy", 0.5714, 0.4555, 0.3207], ["O", 0.135, 0.8897, 0.5335], ["O", 0.1067, 0.8853, 0.3426], ["O", 0.5967, 0.1269, 0.5903], ["Hf", 0.2279, 0.1061, 0.3233], ["Hf", 0.7773, 0.2264, 0.4331], ["H", 0.3383, 0.0624, 0.2253], ["H", 0.3339, 0.6418, 0.2229], ["H", 0.6766, 0.6549, 0.2174], ["H", 0.6782, 0.3456, 0.2311], ["H", 0.0638, 0.7042, 0.8791], ["H", 0.0715, 0.1701, 0.9172], ["H", 0.5591, 0.6557, 0.8996], ["H", 0.471, 0.2428, 0.8904]]}, "structure_after_r2scan": {"lattice_angstrom": [[11.0, 0.0, 0.0], [-5.5, 9.526, 0.0], [0.0, 0.0, 23.259]], "sites_fractional": [["Mo", 0.1027, 0.6744, 0.0681], ["S", 0.77, 0.3394, 0.0006], ["S", 0.7719, 0.3433, 0.1349], ["Mo", 0.2696, 0.0079, 0.0688], ["S", 0.9379, 0.675, 0.9998], ["S", 0.9346, 0.673, 0.1342], ["Mo", 0.1034, 0.1741, 0.068], ["S", 0.7707, 0.8428, 0.0004], ["S", 0.7706, 0.8407, 0.1349], ["Mo", 0.2698, 0.5081, 0.0677], ["S", 0.9351, 0.174, 0.0022], ["S", 0.9374, 0.1748, 0.1357], ["Mo", 0.437, 0.8435, 0.0694], ["S", 0.1032, 0.5082, 0.0005], ["S", 0.1039, 0.5083, 0.1355], ["Mo", 0.4362, 0.341, 0.0675], ["S", 0.1045, 0.008, 0.0006], ["S", 0.1021, 0.0071, 0.1357], ["Mo", 0.6043, 0.6751, 0.067], ["S", 0.2693, 0.3411, 0.0004], ["S", 0.27, 0.3415, 0.135], ["Mo", 0.7693, 0.0077, 0.0689], ["S", 0.4362, 0.6788, 0.0018], ["S", 0.4385, 0.6743, 0.1344], ["Mo", 0.604, 0.1746, 0.069], ["S", 0.2707, 0.8423, 0.0017], ["S", 0.2681, 0.8403, 0.1364], ["Mo", 0.7705, 0.5078, 0.0667], ["S", 0.438, 0.1734, 0.0017], ["S", 0.4366, 0.1758, 0.1354], ["Mo", 0.9371, 0.8409, 0.0675], ["S", 0.6033, 0.5073, 0.0], ["S", 0.6037, 0.5075, 0.1338], ["Mo", 0.9374, 0.3418, 0.0683], ["S", 0.6032, 0.0083, 0.0016], ["S", 0.6039, 0.0089, 0.1369], ["O", 0.5446, 0.9829, 0.7243], ["O", 0.392, 0.7228, 0.7761], ["Dy", 0.9612, 0.5669, 0.6613], ["O", 0.4573, 0.2251, 0.3511], ["Dy", 0.2136, 0.7783, 0.2913], ["Dy", 0.7234, 0.3638, 0.5575], ["Dy", 0.2283, 0.9552, 0.8466], ["O", 0.9645, 0.9833, 0.3001], ["O", 0.9507, 0.2041, 0.3817], ["O", 0.8575, 0.9662, 0.717], ["O", 0.6216, 0.3067, 0.2609], ["O", 0.0988, 0.5682, 0.336], ["Dy", 0.9017, 0.7836, 0.7355], ["Hf", 0.9655, 0.1558, 0.6794], ["O", 0.92, 0.1972, 0.4945], ["Dy", 0.7107, 0.9793, 0.5516], ["O", 0.6332, 0.254, 0.7669], ["O", 0.7127, 0.4086, 0.651], ["O", 0.6448, 0.2413, 0.4769], ["Hf", 0.9392, 0.5313, 0.3855], ["O", 0.4296, 0.2417, 0.5449], ["Dy", 0.0731, 0.6328, 0.5172], ["O", 0.7498, 0.5614, 0.5315], ["O", 0.6662, 0.6553, 0.7037], ["O", 0.2103, 0.4892, 0.8344], ["O", 0.69, 0.9919, 0.2998], ["O", 0.8437, 0.2327, 0.7015], ["Hf", 0.0491, 0.3289, 0.5617], ["Dy", 0.2203, 0.4356, 0.3217], ["Dy", 0.8704, 0.3698, 0.7742], ["O", 0.7161, 0.7944, 0.5189], ["Dy", 0.7558, 0.687, 0.4507], ["O", 0.0255, 0.7483, 0.2465], ["O", 0.1587, 0.7121, 0.609], ["O", 0.1007, 0.8136, 0.7062], ["O", 0.9569, 0.9783, 0.4302], ["Hf", 0.3249, 0.3042, 0.5973], ["O", 0.3277, 0.0198, 0.7668], ["O", 0.4429, 0.5284, 0.3152], ["Dy", 0.5834, 0.117, 0.3185], ["O", 0.7762, 0.3269, 0.3646], ["O", 0.3384, 0.1778, 0.8786], ["O", 0.379, 0.0227, 0.4524], ["Dy", 0.6941, 0.6694, 0.5973], ["O", 0.2281, 0.1398, 0.413], ["Dy", 0.1371, 0.9087, 0.4425], ["O", 0.4581, 0.5686, 0.8893], ["O", 0.4184, 0.8888, 0.3447], ["Dy", 0.9151, 0.0604, 0.8124], ["Hf", 0.4252, 0.8657, 0.4335], ["Hf", 0.0769, 0.1879, 0.444], ["O", 0.6599, 0.0262, 0.4145], ["Dy", 0.3751, 0.5179, 0.4686], ["O", 0.4272, 0.2892, 0.6683], ["O", 0.0344, 0.9411, 0.8063], ["O", 0.1489, 0.0896, 0.645], ["O", 0.6147, 0.8254, 0.6198], ["Dy", 0.3047, 0.8282, 0.7142], ["O", 0.7127, 0.6694, 0.2592], ["O", 0.0699, 0.5198, 0.7266], ["Hf", 0.125, 0.8957, 0.6222], ["O", 0.6778, 0.9179, 0.808], ["O", 0.3461, 0.0289, 0.2669], ["Hf", 0.8358, 0.9994, 0.3547], ["O", 0.2208, 0.7482, 0.4473], ["O", 0.2079, 0.5289, 0.5286], ["Dy", 0.2909, 0.3563, 0.8589], ["O", 0.3476, 0.9868, 0.6408], ["O", 0.442, 0.5119, 0.5749], ["Dy", 0.4616, 0.2543, 0.4467], ["Dy", 0.5966, 0.8103, 0.7179], ["O", 0.1902, 0.2704, 0.5222], ["Dy", 0.2485, 0.4948, 0.74], ["O", 0.731, 0.7885, 0.3639], ["O", 0.2157, 0.2469, 0.2921], ["Dy", 0.415, 0.0289, 0.5487], ["O", 0.1606, 0.3428, 0.6355], ["O", 0.3664, 0.6707, 0.6768], ["O", 0.9089, 0.1321, 0.5978], ["O", 0.3255, 0.6621, 0.2622], ["Dy", 0.5298, 0.7552, 0.3243], ["O", 0.383, 0.3764, 0.7732], ["O", 0.8176, 0.5996, 0.3487], ["Dy", 0.2579, 0.1588, 0.7311], ["Dy", 0.3618, 0.7076, 0.8628], ["O", 0.5502, 0.4823, 0.4274], ["Dy", 0.5824, 0.165, 0.6745], ["O", 0.4725, 0.8679, 0.5224], ["O", 0.9589, 0.6888, 0.4442], ["O", 0.1677, 0.7323, 0.8651], ["O", 0.9465, 0.4365, 0.5804], ["O", 0.4459, 0.9522, 0.8628], ["O", 0.9136, 0.7537, 0.6325], ["O", 0.0917, 0.2235, 0.7526], ["O", 0.2186, 0.3838, 0.4109], ["O", 0.8377, 0.5578, 0.7535], ["O", 0.8062, 0.1908, 0.8323], ["Dy", 0.3789, 0.6835, 0.5888], ["O", 0.072, 0.1813, 0.8832], ["Dy", 0.6062, 0.4433, 0.7296], ["O", 0.4505, 0.6992, 0.4143], ["Hf", 0.9114, 0.781, 0.2995], ["O", 0.9394, 0.4393, 0.4596], ["Hf", 0.6033, 0.0539, 0.8072], ["Dy", 0.591, 0.4589, 0.3246], ["O", 0.161, 0.9062, 0.5377], ["O", 0.1253, 0.8881, 0.3454], ["O", 0.6283, 0.1297, 0.5872], ["Hf", 0.2483, 0.11, 0.3268], ["Hf", 0.7981, 0.2303, 0.4348], ["H", 0.3698, 0.0792, 0.2308], ["H", 0.3558, 0.6415, 0.2265], ["H", 0.7009, 0.6474, 0.2189], ["H", 0.7066, 0.3526, 0.2385], ["H", 0.081, 0.6498, 0.8553], ["H", 0.0265, 0.2138, 0.9095], ["H", 0.5512, 0.6001, 0.9035], ["H", 0.4361, 0.2037, 0.8758]]}, "definitions": "The barrier for holes is the channel's valence edge less the insulator's, and that for electrons is the insulator's conduction edge less the channel's. By our own rule, the glass's valence edge passes over one filled level for every 20 anions, which in oxides usually puts it 0.2 to 0.7 eV under the highest, and with nitrogen can put it further. Its conduction edge passes over up to as many empty levels that are spread over fewer than ten atoms.", "run_times": ["r²SCAN and HSE06 on the channel in our DFT code, 2 runs (3 to 12 atoms): 8 to 30 s each on 16 vCPUs (AMD EPYC, Intel Xeon).", "melt, quench and vibrations of the glass with PET-MAD, 6 runs (98 atoms): 1,525 to 2,389 s each on 4 vCPUs (AMD EPYC).", "r²SCAN relaxation of the glass in our DFT code, 6 runs (98 atoms): 122 to 829 s each on 16 vCPUs (AMD EPYC).", "levels of the glass in our DFT code, once with HSE06 and twice with dielectric-dependent PBE0, 6 runs (98 atoms): 315 to 816 s each on 16 vCPUs (AMD EPYC, Intel Xeon).", "melt and quench of the film with PET-MAD, 16 runs (118 atoms): 1,806 to 2,232 s each on 4 vCPUs (AMD EPYC).", "relaxation of the sheet on the film with PET-MAD and D3, 16 runs (154 atoms): 450 to 944 s each on 4 vCPUs (AMD EPYC).", "r²SCAN+rVV10 relaxation of the stack in our DFT code, 16 runs (154 atoms): 80 to 267 s each on 16 vCPUs (AMD EPYC, Intel Xeon)."]}